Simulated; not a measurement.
{"formula": "BaCoF4", "space_group": "Cmc2_1", "property": "a calculation that gave no result", "of": "the electronic and static permittivities, Born charges and optical vibrations at Γ", "method": {"name": "the dielectric response, starting from the crystal as relaxed in PBE", "program": "our DFT code", "in_general": "Perturbation theory gives the electronic permittivity and, except in most magnets, the Born charges. Where it can't take the ground state's functional, another stands in. Harmonic vibrations give the ions' part. Against measurements, r²SCAN's electronic permittivity was typically 5% off (HSE06's 2%), at worst 31% high or 66% low, and the top frequency 3%. Across 120 crystals, r²SCAN's static permittivity was typically 4% off below 20, and 21% above. Our DFT code gives the electrons' response and force constants. A repeat uses VASP. Our own scripts take slopes where runs give only forces or Berry phases, impose symmetry and sum rules, find the modes, and apply Gonze and Lee's formulas."}, "notes": ["Its times may leave out other runs that it had begun."], "structure": {"cell": {"a": 4.224, "b": 14.899, "c": 5.924}, "sites": [["Ba", "4a", 0, 0.1483, 0], ["Co", "4a", 0, 0.4138, 0.0466], ["F", "4a", 0, 0.0788, 0.5584], ["F", "4a", 0, 0.3005, 0.2388], ["F", "4a", 0, 0.3376, 0.7674], ["F", "4a", 0, 0.47, 0.3696]], "relaxed_in": "PBE", "starting_structure": "a measured one from the Crystallography Open Database"}, "notes_on_the_results": {"notes": ["The electrons settled in another state."]}, "run_times": {"this_calculation": ["Our DFT code, PBE DFPT Γ-point phonons, permittivity and Born charges with their ground state (24 atoms, 120 k-points, 144-point k-mesh for the field's response in a reduced basis, spin-polarised): 48 min on 32 vCPUs (AMD EPYC)."]}}